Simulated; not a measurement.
{"formula": "CdInAsS", "space_group": "R3m", "property": "relaxed structure and formation energy", "method": {"name": "r²SCAN+rVV10", "program": "dft", "known_error": "On compounds with a large volume per atom in our tests, it missed measured formation enthalpies by 0.06 eV per atom and volumes by 1.7% on average. Its competing phases and elements may have used one too. Put on one zero, their energies agreed within 0.13 meV per atom in nine of ten, but about one magnetic run in fifty ended in another state."}, "notes": ["A learned potential took the relaxation's first steps, and DFT finished it. No distortion of lower symmetry was looked for, except any that an order of spins or orbitals brings, so the crystal may be unstable against one.", "The hull is built from a list of measured and predicted phases of these elements, in the same method. Most of those were relaxed by a learned potential and then loosely by DFT, which in a few left the potential's cell as it was.", "The formation energy is relative to hcp Cd, fcc In, grey As and orthorhombic S₈.", "Our list of phases has no other structure of this formula, so none was compared."], "caution": "Some of these results are doubtful; see the notes after them.", "structure": {"cell": {"a": 4.232, "c": 20.628}, "sites": [["Cd", "3a", 0, 0, 0], ["In", "3a", 0, 0, 0.4981], ["As", "3a", 0, 0, 0.8733], ["S", "3a", 0, 0, 0.3753]], "relaxed_in": "r²SCAN+rVV10", "before_relaxation": {"source": "a calculated one, made by putting other elements into a structure from the Materials Project or the Crystallography Open Database and relaxing it with the learned potential PET-OMat", "space_group": "R3m", "cell": {"a": 4.296, "c": 21.018}, "sites": [["Cd", "3a", 0, 0, 0], ["In", "3a", 0, 0, 0.4977], ["As", "3a", 0, 0, 0.8736], ["S", "3a", 0, 0, 0.3755]]}}, "values": {"formation_energy_eV_per_atom": -0.553, "energy_above_hull_meV_per_atom": 20, "cohesive_energy_eV_per_atom": 3.08, "band_gap_eV": 0.53, "gap_is_direct": true, "least_direct_gap_eV": 0.53, "density_g_per_cm3": 5.2, "volume_Å3_per_atom": 26.66, "magnetic_order": "none", "dimensions_of_bonding": 3, "is_polar": true, "nearest_neighbours_Å": {"In–S": 2.53, "Cd–S": 2.59, "In–As": 2.59}, "neighbours": {"Cd": "3 S at 2.59 Å and 1 As at 2.61 Å [CdS₃As tetrahedron]", "In": "1 S at 2.53 Å and 3 As at 2.59 Å [InSAs₃ tetrahedron]", "As": "3 In at 2.59 Å and 1 Cd at 2.61 Å", "S": "1 In at 2.53 Å and 3 Cd at 2.59 Å"}, "lowest_mixture_of_other_formulas": [{"formula": "InAs", "space_group": "F-43m", "share_of_atoms": 0.5, "formation_energy_eV_per_atom": -0.36, "structure_is_from": "the Materials Project"}, {"formula": "CdS", "space_group": "P6_3mc", "share_of_atoms": 0.5, "formation_energy_eV_per_atom": -0.786, "structure_is_from": "the Materials Project"}], "energy_above_that_mixture_meV_per_atom": 20}, "notes_on_the_results": {"notes": ["With a gap as narrow as this crystal's, r²SCAN+rVV10 can put the wrong valley lowest, as it does in Ge.", "Through its 1 As and 3 S, Cd shares corners with 6 Cd (Cd–S–Cd 109°) and 6 In. Through its 3 As and 1 S, In shares corners with 6 Cd and 6 In (In–As–In 109°).", "No moments survive from a start with parallel spins.", "The band gap is direct, at Γ.", "At its size, the gap in r²SCAN+rVV10 is typically 20 to 40% too narrow, by our tests, and can be under half the real one."]}, "run_times": {"relaxation_and_ground_state": ["r²SCAN+rVV10 single point, 2 runs (4 atoms): 5 s (108 k-points, spin-polarised) and 19 s (392 k-points) on 4 vCPUs.", "r²SCAN+rVV10 relaxation (4 atoms, 196 k-points, 5 steps): 7 s on 4 vCPUs (AMD EPYC 9R45).", "r²SCAN+rVV10 single point with band energies (4 atoms, 242 k-points, bands at 150 k-points): 6 s on 16 vCPUs (Intel Xeon).", "r²SCAN+rVV10 single point with band energies, 3 runs (4 atoms, 242 k-points): from 6 s (bands at 19 k-points) to 8 s (bands at 12 k-points) on 4 vCPUs, summing to 20 s.", "Together these used 5.0 vCPU-minutes."]}}